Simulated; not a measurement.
{"formula": "SrSi", "space_group": "Immm", "property": "relaxed structure and formation energy", "method": {"name": "r²SCAN", "program": "dft", "known_error": "On alloys and other crystals with few anions or none in our tests, it missed measured formation enthalpies by 0.05 eV per atom and volumes by 1.5% on average. Its competing phases and elements may have used one too. Put on one zero, their energies agreed within 0.13 meV per atom in nine of ten, but about one magnetic run in fifty ended in another state."}, "notes": ["A learned potential took the relaxation's first steps, and DFT finished it. No distortion of lower symmetry was looked for, except any that an order of spins or orbitals brings, so the crystal may be unstable against one.", "The hull is built from a list of measured and predicted phases of these elements, in the same method. Most of those were relaxed by a learned potential and then loosely by DFT, which in a few left the potential's cell as it was.", "The states at the Fermi level are averaged over about 0.1 eV.", "A label such as Sr1 counts that element's sites, in the structure's order.", "No start had opposed spins.", "The formation energy is relative to fcc Sr (ferromagnetic in r²SCAN, unlike the real metal; the moments lower it by about 8 meV per atom) and diamond Si.", "A real form can lie above another if it is made at high pressure or temperature. DFT can also misrank two forms, as r²SCAN puts rutile above anatase, and hcp Co above bcc.", "r²SCAN can give a metal moments that are too large, or that the real one lacks, and can choose the wrong order."], "values": {"formation_energy_eV_per_atom": -0.5, "energy_above_hull_meV_per_atom": 48, "cohesive_energy_eV_per_atom": 3.73, "band_gap_eV": 0.0, "states_at_fermi_level_per_eV_per_atom": 0.28, "unenhanced_sommerfeld_coefficient_mJ_per_K2_per_mol_of_atoms": 0.65, "density_g_per_cm3": 3.43, "volume_Å3_per_atom": 28.02, "magnetic_order": "ferromagnetic", "kind_of_order_is_decided_in_this_method": false, "net_moment_μB_per_formula_unit": 0.08, "dimensions_of_bonding": 3, "is_polar": false, "nearest_neighbours_Å": {"Si–Si": 2.39, "Sr–Si": 3.22}, "neighbours": {"Sr1": "12 Si (8 at 3.37 and 4 at 3.52 Å) and 6 Sr (2 at 3.76 and 4 at 4.01 Å)", "Sr2": "4 Si at 3.28 Å and 8 Sr (4 at 3.61 and 4 at 3.91 Å)", "Sr3": "8 Si (4 at 3.22 and 4 at 3.37 Å) and 7 Sr at 3.61 to 4.09 Å", "Sr4": "5 Si (1 at 3.37 and 4 at 3.43 Å) and 8 Sr (2 at 3.91, 2 at 4.09 and 4 at 4.11 Å)", "Sr5": "7 Si at 3.24 to 3.33 Å and 6 Sr at 3.75 to 4.11 Å", "Si1": "2 Si at 2.41 Å (112° apart) and 7 Sr (4 at 3.33, 1 at 3.37 and 2 at 3.52 Å)", "Si2": "1 Si at 2.39 Å and 8 Sr at 3.28 to 3.43 Å", "Si3": "3 Si (1 at 2.39, 1 at 2.41 and 1 at 2.45 Å) and 6 Sr (2 at 3.22, 2 at 3.24 and 2 at 3.37 Å)"}, "lowest_mixture_of_other_formulas": [{"formula": "Sr5Si6", "space_group": "Cmmm", "share_of_atoms": 0.733, "formation_energy_eV_per_atom": -0.503, "structure_is_from": "Alexandria"}, {"formula": "Sr5Si3", "space_group": "I4/mcm", "share_of_atoms": 0.267, "formation_energy_eV_per_atom": -0.482, "structure_is_from": "the Materials Project"}], "energy_above_that_mixture_meV_per_atom": -2}, "measured": ["Measured on SrSi (Cmcm): density 3.49 g/cm³ (X-ray).", "Measured on SrSi (CrB type (CaSi isotype), Cmcm): density 3.47 g/cm³ (single crystal, X-ray density).", "Measured on SrSi (Cmcm): formation enthalpy -103.4 kJ/mol (powder, 298 K, Knudsen effusion mass spectrometry and weight loss).", "Measured on SrSi (Cmcm): formation enthalpy -103.4 kJ/mol, or -0.5358 eV/atom (powder, 298 K, Knudsen effusion mass spectrometry and weight loss).", "Measured on SrSi (Cmcm): volume 27.64 Å³/atom (diffraction)."], "structure": {"cell": {"a": 4.82, "b": 12.894, "c": 18.033}, "sites": [["Sr", "2a", 0, 0, 0], ["Sr", "2c", 0.5, 0.5, 0], ["Sr", "4g", 0, 0.2916, 0], ["Sr", "4j", 0.5, 0, 0.3292], ["Sr", "8l", 0, 0.1661, 0.1877], ["Si", "4j", 0.5, 0, 0.1423], ["Si", "8l", 0, 0.1796, 0.3709], ["Si", "8l", 0, 0.3444, 0.4321]], "relaxed_in": "r²SCAN", "before_relaxation": {"source": "a calculated one from the Materials Project", "space_group": "Immm", "cell": {"a": 4.819, "b": 12.966, "c": 18.015}, "sites": [["Sr", "2a", 0, 0, 0], ["Sr", "2c", 0.5, 0.5, 0], ["Sr", "4g", 0, 0.2914, 0], ["Sr", "4j", 0.5, 0, 0.331], ["Sr", "8l", 0, 0.1657, 0.1883], ["Si", "4j", 0.5, 0, 0.142], ["Si", "8l", 0, 0.1799, 0.3711], ["Si", "8l", 0, 0.3451, 0.4319]]}}, "notes_on_the_results": {"notes": ["The crystal lies 48 meV per atom above another structure of this formula, a measured one (COD 1538529) in space group Cmcm. That structure has a formation energy of −0.547 eV per atom and 27.7 Å³ per atom, and is listed with 4 atoms in its primitive cell. On its own mesh of k-points, that structure's gap is zero in r²SCAN.", "The relaxed crystal is itself among the listed phases, one from the Materials Project, and the Materials Project or the COD lists a sample in its space group.", "Its electrons could fill whole bands, but these overlap the next by at least 0.73 eV."]}, "run_times": {"relaxation_and_ground_state": ["r²SCAN single point, 2 runs (20 atoms): 16 s (81 k-points, light settings) and 24 s (24 k-points, spin-polarised) on 4 vCPUs (AMD EPYC).", "r²SCAN single point, 4 runs (20 atoms): from 11 s (160 k-points) to 27 s (160 k-points, spin-polarised) on 16 vCPUs (AMD EPYC), summing to 61 s.", "r²SCAN relaxation, 2 runs (20 atoms, 81 k-points): 11 s (4 steps) and 25 s (spin-polarised, 5 steps) on 16 vCPUs (AMD EPYC).", "r²SCAN single point with band energies, 3 runs (20 atoms, 160 k-points, spin-polarised): from 28 s (bands at 37 k-points) to 51 s (bands at 100 k-points) on 16 vCPUs (AMD EPYC), summing to 1.8 min.", "Together these used 57 vCPU-minutes."]}}